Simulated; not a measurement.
{"formula": "Zn8Se7S", "space_group": "F-43m", "property": "band gap", "method": {"name": "HSE06, without phonons or spin–orbit coupling, but for the values that name the coupling", "program": "dft", "known_error": "In our tests on 150 semiconductors to which it gave 1 to 4 eV, HSE06 missed the measured gap by 0.3 eV on average, and was up to about 1 eV too narrow in ionic ones."}, "notes": ["Whether the gap is direct is left open, since the calculated cell is nearly 8 copies of a smaller one, whose bands it folds together.", "The change that spin–orbit coupling makes to the gap is from HSE06 made self-consistent with it.", "In our tests on 16 gaps under 4 eV, HSE06 with the coupling was 0.2 eV narrower than measured on average, and it can be 1 eV narrower in an ionic crystal."], "values": {"band_gap_eV": 2.47, "gap_type": null, "least_direct_gap_eV": null, "band_gap_with_spin_orbit_eV": 2.34}, "structure": {"cell": {"a": 11.264}, "sites": [["Zn", "16e", 0.1252, 0.1252, 0.1252], ["Zn", "16e", 0.6216, 0.6216, 0.6216], ["Se", "4a", 0, 0, 0], ["Se", "24g", 0.5006, 0.25, 0.25], ["S", "4b", 0.5, 0.5, 0.5]], "relaxed_in": "r²SCAN", "starting_structure": "an ordered model of a disordered alloy, made by putting other elements into a structure from the Materials Project or the Crystallography Open Database and relaxing it with the learned potential PET-OMat"}, "ground_state": {"method": "r²SCAN", "program": "dft", "energy_above_hull_meV_per_atom": 5, "band_gap_eV": 1.91, "magnetic_order": "none"}, "run_times": {"this_property": ["HSE06 single point with band energies (16 atoms, 3×3×3 k-mesh, bands at 1 k-point): 35 s on 16 vCPUs (AMD EPYC).", "r²SCAN+SOC single point with band energies (16 atoms, 16 k-points, with a search for the band edges over many further k-points): 15 s on 16 vCPUs (Intel Xeon).", "HSE06+SOC single point (16 atoms, 3×3×3 k-mesh): 4.0 min on 32 vCPUs (Intel Xeon).", "Together these used 2.4 vCPU-hours."]}}